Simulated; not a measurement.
{"formula": "BN", "space_group": "Fmm2", "property": "electronic permittivity and Born charges", "method": {"name": "HSE06 perturbation theory, with the ions held, on the structure from r²SCAN+rVV10", "program": "dft", "known_error": "In our tests of HSE06 on 19 crystals without moments, the electronic permittivity was typically 2% from the measured one, and at worst 35% too low."}, "notes": ["The indices and the reflectance, at normal incidence, hold well below the gap and above the vibrations, and the polarisability is by Clausius and Mossotti's relation. A single permittivity is a mean over directions, and the single index and the reflectance follow from the mean electronic permittivity. The principal indices are listed lowest first, and the birefringence is their spread.", "Tensors have x along a and y in the plane of a and b, and a Born tensor is that of the atom at its site's listed position, with a row for each direction of the field.", "The structure's stability wasn't tested in HSE06.", "The remaining notes are on the crystal's structure and ground state.", "The gap in r²SCAN+rVV10 is typically 20 to 30% too narrow, by our tests."], "caution": "The crystal's structure or ground state is in some doubt; see the notes after the results.", "structure": {"cell": {"a": 2.502, "b": 6.586, "c": 4.327}, "sites": [["B", "4a", 0, 0, 0], ["N", "4a", 0, 0, 0.3335]], "relaxed_in": "r²SCAN+rVV10", "starting_structure": "a calculated one from the Materials Project"}, "values": {"electronic_permittivity": 3.75, "refractive_index": 1.94, "principal_refractive_indices": [1.598, 2.083, 2.087], "birefringence": 0.489, "reflectance_below_the_gap": 0.102, "electronic_polarisability_Å3_per_formula_unit": 2.03, "electronic_permittivity_tensor": [[4.34, 0, 0], [0, 2.55, 0], [0, 0, 4.36]], "born_charges_e": [{"site": "B", "mean": 2.06, "tensor": [[2.72, 0, 0], [0, 0.76, 0], [0, 0, 2.71]]}, {"site": "N", "mean": -2.06, "tensor": [[-2.72, 0, 0], [0, -0.76, 0], [0, 0, -2.71]]}]}, "measured": ["Measured on BN (F-43m): electronic permittivity 4.5.", "Measured on BN (cubic): electronic permittivity 4.5 (polycrystal, 298 K, hot-pressed compact of crystallites, infrared reflectivity oscillator analysis).", "Measured on BN (zinc blende, F-43m): refractive index 2.1 (300 K, infrared).", "Measured on BN (cubic, F-43m): refractive index 2.11 (at 500 nm, 298 K).", "Measured on BN (4-coordinated): refractive index 2.117 (at 589 nm).", "Measured on BN (hexagonal layered (hBN), P63/mmc): size of the birefringence 0.9 (single crystal, at 250 nm, optically negative, imaging spectroscopic ellipsometry)."], "ground_state": {"method": "r²SCAN+rVV10", "program": "dft", "energy_above_hull_meV_per_atom": 0, "magnetic_order": "none"}, "notes_on_the_results": {"notes": ["Light that passes straight through the layers has indices of 2.083 and 2.087, which differ by 0.004.", "The remaining notes are on the crystal's structure and ground state.", "In a separate calculation of its elastic constants at 0 K, a strain lowered the structure's energy, so it came out mechanically unstable. These values are for it undistorted."]}, "run_times": {"this_property": ["HSE06 single point (2 atoms, 135 k-points): 3 s on 16 vCPUs (AMD EPYC).", "HSE06 DFPT permittivity and Born charges with their ground state (2 atoms, 135 k-points, 2,560-point k-mesh for the field's response in a reduced basis, 5×5×5 k-mesh for the exact exchange in that response): 88 s on 16 vCPUs (AMD EPYC).", "Together these used 24 vCPU-minutes."]}}